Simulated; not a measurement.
{"formula": "C12H18MoN4O4", "space_group": "Cc", "property": "refractive index and optical absorption", "method": {"name": "r²SCAN+rVV10 by independent particles, moved to HSE06's gap, without excitons, local fields, phonons or spin–orbit coupling", "program": "dft", "known_error": "In our tests on three crystals of molecules or rare-gas atoms the refractive index was 6 to 9% too high, partly because their relaxed cells are denser than the measured ones."}, "notes": ["The onsets rest on HSE06's gap, which is too narrow in such crystals, and leave out excitons, which lower a real edge and so take back much of that error, or reverse it. In our two tests, that gap lay 0.3 and 0.4 eV above the measured edge of absorption.", "Coordinates of k are in the reciprocal axes of the conventional cell.", "The remaining notes are on the crystal's structure and ground state.", "In a crystal of molecules, the gap in r²SCAN+rVV10 was typically 35 to 45% narrower than by G₀W₀ in our tests."], "values": {"refractive_index_at_long_wavelengths": 1.73, "electronic_permittivity": 3.0, "refractive_index_at_589_nm": 1.77, "refractive_index_at_589_nm_by_polarisation": {"along b": 1.75, "at 24° from a": 1.75, "at 15° from c": 1.8}, "birefringence_at_long_wavelengths": 0.051, "birefringence_at_589_nm": 0.055, "abbe_number": 30, "onset_of_direct_absorption_at_1_per_μm_eV": 4.6, "onset_above_band_gap_eV": 0.0, "onset_of_direct_absorption_at_10_per_μm_eV": 4.99, "direct_absorption_at_589_nm_per_μm": 0, "efficiency_of_an_ideal_solar_cell_0.5_μm_thick_by_direct_absorption_percent": 0.0}, "structure": {"cell": {"a": 14.041, "b": 7.426, "c": 14.165, "beta": 99.35}, "sites": [["N", "4a", 0, 0.0359, 0], ["N", "4a", 0.0292, 0.0609, 0.9152], ["N", "4a", 0.2829, 0.2673, 0.5237], ["N", "4a", 0.3537, 0.2025, 0.4803], ["H", "4a", 0.022, 0.0829, 0.2845], ["H", "4a", 0.0982, 0.1925, 0.7573], ["H", "4a", 0.1045, 0.4176, 0.7982], ["H", "4a", 0.1392, 0.3612, 0.4823], ["H", "4a", 0.1779, 0.2803, 0.3021], ["H", "4a", 0.2005, 0.1554, 0.0195], ["H", "4a", 0.1773, 0.4302, 0.6481], ["H", "4a", 0.2195, 0.0868, 0.9039], ["H", "4a", 0.1991, 0.0786, 0.6491], ["H", "4a", 0.2319, 0.3174, 0.9373], ["H", "4a", 0.2759, 0.4337, 0.1275], ["H", "4a", 0.2781, 0.4586, 0.7397], ["H", "4a", 0.2878, 0.1206, 0.7511], ["H", "4a", 0.3181, -0.0053, 0.6533], ["H", "4a", 0.3648, 0.1599, 0.3366], ["H", "4a", 0.4248, 0.3268, 0.0546], ["H", "4a", 0.4273, 0.1702, 0.8796], ["H", "4a", 0.492, 0.194, 0.2754], ["Mo", "4a", 0.0004, 0.3085, 0.083], ["C", "4a", 0.0041, 0.0783, 0.3556], ["C", "4a", 0.0685, 0.2888, 0.8029], ["C", "4a", 0.0851, 0.2278, 0.9064], ["C", "4a", 0.1915, 0.194, 0.9443], ["C", "4a", 0.2035, 0.3071, 0.4603], ["C", "4a", 0.2247, 0.2678, 0.3702], ["C", "4a", 0.2556, 0.4448, 0.6626], ["C", "4a", 0.2754, 0.1071, 0.6734], ["C", "4a", 0.3195, 0.2041, 0.3867], ["C", "4a", 0.3057, 0.2813, 0.6296], ["C", "4a", 0.4547, 0.3774, -0.0057], ["C", "4a", 0.4557, 0.2994, 0.9047], ["O", "4a", 0.049, 0.3558, 0.9637], ["O", "4a", 0.0988, 0.2325, 0.1605], ["O", "4a", 0.4056, 0.3039, 0.6505], ["O", "4a", 0.487, 0.0314, 0.1075]], "relaxed_in": "r²SCAN+rVV10", "starting_structure": "a measured one from the Crystallography Open Database"}, "ground_state": {"method": "r²SCAN+rVV10", "program": "dft", "energy_above_hull_meV_per_atom": 192, "magnetic_order": "none"}, "notes_on_the_results": {"notes": ["Every transition is moved up by 0.86 eV, which makes the least direct gap 4.60 eV, as in HSE06. That is also its band gap.", "The transition across r²SCAN+rVV10's least direct gap, at the zone-boundary point k = (0.5, 0.5, 0), is weak: its Kane energy 2|p|²/m is 0.09 eV, as a mean over polarisations. That is summed over the 2 transitions within about 0.03 eV of the lowest. The first transition at that point whose mean Kane energy is 1 eV or more lies 1.26 eV higher.", "Some polarisation reaches 1 per μm at 4.60 eV, and at 4.74 eV all of them do, a spread of 0.15 eV. The first polarisation lies at 40° from c and the last at 21° from a, 62° apart.", "Up to 12 eV, the mean ε₂, smoothed by 0.1 eV, has peaks of 2.9 at 5.8 eV, 3.2 at 6.6 eV, 2.4 at 7.9 eV and 2.2 at 10.5 eV.", "The remaining notes are on the crystal's structure and ground state.", "Its volume ends 6% smaller than in the measured structure from which it began. The calculation leaves out thermal and zero-point expansion."]}, "run_times": {"this_property": ["HSE06 single point with band energies (78 atoms, 9 k-points, bands at 5 k-points): 81 s on 16 vCPUs (Intel Xeon).", "r²SCAN+rVV10 single point with independent-particle optics (78 atoms, 24 k-points, 315 bands, k·p interpolation between the k-points): 1.8 min on 16 vCPUs (Intel Xeon).", "r²SCAN+rVV10 single point with independent-particle optics (78 atoms, 24 k-points, 1 k-point for the optics, 125 empty bands): 95 s on 16 vCPUs (Intel Xeon).", "Together these used 76 vCPU-minutes."]}}